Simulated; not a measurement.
{"formula": "Ca2InRuO6", "space_group": "P2_1/c", "property": "magnetic ordering temperature, exchange couplings and magnons", "method": {"name": "r²SCAN fit to collinear orders' energies, with a classical Monte Carlo", "program": "The DFT code and UppASD 6.0.2", "known_error": "On insulators in our tests, it came within a quarter of the measured ordering temperature for 8 of 17, and was mostly too high."}, "notes": ["These values belong to the calculated collinear order, which may well not be the real one, and another order would have others.", "The couplings are from the energies of collinear orders, with the relaxed crystal held. 17 runs were made, in cells of up to 40 atoms. The k-meshes have 18 to 36 points.", "The Curie–Weiss temperature is much rougher than an ordering temperature, and can have the wrong sign where couplings compete.", "A coupling's neighbours are the number of such pairs that an atom of its first site has, on average.", "With the same couplings, quantum spins S would have mean-field and Curie–Weiss temperatures (S + 1)/S times as large as these classical ones.", "The remaining notes are on the crystal's structure and ground state.", "r²SCAN can choose the wrong magnetic order, or give one to a crystal that really has none."], "caution": "Some of these results are doubtful; see the notes after them.", "structure": {"cell": {"a": 5.462, "b": 5.677, "c": 9.534, "beta": 124.8}, "sites": [["Ca", "4e", 0.2644, 0.0587, 0.7486], ["In", "2a", 0, 0, 0], ["Ru", "2d", 0.5, 0, 0.5], ["O", "4e", 0.1575, 0.039, 0.2628], ["O", "4e", 0.2611, 0.6884, 0.0516], ["O", "4e", 0.3756, 0.2138, 0.0585]], "relaxed_in": "r²SCAN", "starting_structure": "a calculated one from the Alexandria database"}, "values": {"neel_temperature_K": null, "mean_field_temperature_K": null, "curie_weiss_temperature_K": -71, "model_keeps_the_order": null, "magnon_bandwidth_meV": null, "mean_spins_with_what_they_induce_μB": {"Ru": 3.0}, "chief_couplings": [{"pair": "Ru–Ru", "distance_Å": 5.46, "neighbours": 2, "spins": "opposed", "J_meV": -0.89}, {"pair": "Ru–Ru", "distance_Å": 5.55, "neighbours": 4, "spins": "half opposed", "J_meV": -1.57}, {"pair": "Ru–Ru", "distance_Å": 5.55, "neighbours": 4, "spins": "half opposed", "J_meV": -1.09}, {"pair": "Ru–Ru", "distance_Å": 5.68, "neighbours": 2, "spins": "opposed", "J_meV": -2.73}, {"pair": "Ru–Ru", "distance_Å": 7.88, "neighbours": 2, "spins": "parallel", "J_meV": -0.18}]}, "ground_state": {"method": "r²SCAN", "program": "dft", "energy_above_hull_meV_per_atom": 0, "magnetic_order": "antiferromagnetic"}, "notes_on_the_results": {"notes": ["They are fitted to E = −Σ J e·e over pairs of unit vectors, so a positive J favours parallel spins. There are 6 couplings, out to 7.9 Å, which take in those of longer bonds. Of the couplings, 1 is too small to tell from none, and taken as none. The fit misses the energies by 0.17 meV per spin, where those energies span 13 meV per spin. So large a misfit could hide weak couplings that matter, so the results are rough.", "All of one atom's couplings add up to: Ru +6.88 meV. In such a sum each counts as positive where it favours this order. In the model, parallel spins lie 13 meV per spin above this order, with the structure held.", "Cooled in UppASD, the model ends in a spiral or canted state, 0.04 meV per spin below this order. That gain is 1.2% of the cooled state's energy. In that state the Ru–Ru pairs at 5.55 Å that are opposed in this order have a mean cosine of −0.38, and the Ru–Ru pairs at 5.55 Å that are parallel in this order have a mean cosine of +0.38. The gain is under twice what the fit misses its own energies by, so it doesn't show which state is really lower.", "In a classical Monte Carlo (UppASD) the cooled state orders at 8.5 K, against 27 K in mean field. Since that state isn't the collinear order that was calculated, neither of its temperatures is given as a value. Many other orders have almost the same energy, and the order in which the simulated sample began may only be frozen in, so the Monte Carlo's figure is an upper bound.", "The remaining notes are on the crystal's structure and ground state.", "Without a U, the gap in r²SCAN of a compound with moments on an open d shell can be several times too narrow.", "The ground state leaves out spin–orbit coupling, which is strong on Ru, and can change or remove the moments, and with them the order and any gap."]}, "run_times": {"this_property": ["r²SCAN single point, 16 runs (spin-polarised): from 8 s (20 atoms, 36 k-points) to 22 s (40 atoms, 3×3×3 k-mesh) on 16 vCPUs (AMD EPYC), summing to 3.9 min.", "r²SCAN single point (20 atoms, 36 k-points, spin-polarised): 20 s on 4 vCPUs (AMD EPYC).", "UppASD, classical Heisenberg Monte Carlo temperature scan with the model's ground state (4 spins and 28 couplings per cell, supercells of some thousands of spins): 39 s on 16 vCPUs (AMD EPYC).", "Together these used 75 vCPU-minutes."]}}